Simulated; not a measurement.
{"formula": "Sc4GaO", "space_group": "Cmcm", "property": "plasma frequency and Fermi velocity", "method": {"name": "r²SCAN", "program": "The DFT code and BoltzTraP2 26.3.1", "known_error": "In our tests on 28 metals, its plasma frequencies missed the measured ones by 13% in the median and were mostly too high, most of all in the magnets Fe and FeSn, at 1.7 and 2.6 times the measured."}, "notes": ["BoltzTraP2 interpolated the bands from 428 irreducible k-points. The sums over the Fermi surface are at 300 K, without spin–orbit coupling. The plasma frequency is Drude's, unscreened. All electrons are taken to have one mean free path λ, which isn't calculated. Correlations that make electrons heavier are left out."], "values": {"plasma_frequency_eV": 2.32, "rms_fermi_velocity_1e5_m_per_s": 2.38, "resistivity_times_mean_free_path_1e-16_ohm_m2": 23.2, "lowest_plasma_frequency_eV": 1.82, "highest_plasma_frequency_eV": 2.59, "resistivity_times_mean_free_path_along_best_axis_1e-16_ohm_m2": 18.4, "resistivity_times_mean_free_path_along_worst_axis_1e-16_ohm_m2": 34.9}, "structure": {"cell": {"a": 4.518, "b": 15.522, "c": 6.04}, "sites": [["Sc", "4a", 0, 0, 0], ["Sc", "4c", 0, 0.3969, 0.25], ["Sc", "8f", 0, 0.1952, 0.007], ["Ga", "4c", 0, 0.6047, 0.25], ["O", "4c", 0, 0.9038, 0.25]], "relaxed_in": "r²SCAN", "starting_structure": "a calculated one from the Alexandria database"}, "ground_state": {"method": "r²SCAN", "program": "dft", "energy_above_hull_meV_per_atom": 99, "magnetic_order": "none"}, "notes_on_the_results": {"notes": ["The plasma frequency is 2.59 eV along a, 2.47 along c and 1.82 along b, with a root mean square of 2.32. On their own k-mesh, these sums have 0.64 states per eV and atom at the Fermi level.", "The resistivity times λ is 18.4 × 10⁻¹⁶ Ω m² along a, 21.5 along c and 34.9 along b, with a harmonic mean of 23.2."]}, "run_times": {"this_property": ["r²SCAN single point with band energies, 5 runs (12 atoms, 216 k-points): from 11 s (bands at 70 k-points) to 25 s (bands at 428 k-points) on 16 vCPUs (AMD EPYC), summing to 82 s.", "BoltzTraP2, band interpolation and Boltzmann transport, 3 runs (12 atoms, 7 bands): from 3 s (70 irreducible k-points) to 4 s (192 irreducible k-points) on 4 vCPUs (Intel Xeon), summing to 10 s.", "Together these used 23 vCPU-minutes."]}}